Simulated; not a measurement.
{"formula": "AuSb", "space_group": "P6_3/mmc", "property": "plasma frequency and Fermi velocity", "method": {"name": "r²SCAN", "program": "The DFT code and BoltzTraP2 26.3.1", "known_error": "In our tests on 28 metals, its plasma frequencies missed the measured ones by 13% in the median and were mostly too high, most of all in the magnets Fe and FeSn, at 1.7 and 2.6 times the measured."}, "notes": ["BoltzTraP2 interpolated the bands from 2737 irreducible k-points. The sums over the Fermi surface are at 300 K, without spin–orbit coupling. The plasma frequency is Drude's, unscreened. All electrons are taken to have one mean free path λ, which isn't calculated. Correlations that make electrons heavier are left out."], "caution": "The crystal's structure or ground state is in some doubt; see the notes after the results.", "structure": {"cell": {"a": 4.423, "c": 5.598}, "sites": [["Au", "2a", 0, 0, 0], ["Sb", "2c", "1/3", "2/3", 0.25]], "relaxed_in": "r²SCAN", "starting_structure": "a calculated one from the Alexandria database"}, "values": {"plasma_frequency_eV": 7.91, "rms_fermi_velocity_1e5_m_per_s": 11.7, "resistivity_times_mean_free_path_1e-16_ohm_m2": 9.63, "lowest_plasma_frequency_eV": 7.71, "highest_plasma_frequency_eV": 8.28, "resistivity_times_mean_free_path_along_best_axis_1e-16_ohm_m2": 8.68, "resistivity_times_mean_free_path_along_worst_axis_1e-16_ohm_m2": 10.2}, "ground_state": {"method": "r²SCAN", "program": "dft", "energy_above_hull_meV_per_atom": 60, "magnetic_order": "none"}, "notes_on_the_results": {"notes": ["The plasma frequency is 7.71 eV in the ab plane and 8.28 along c, with a root mean square of 7.91. On their own k-mesh, these sums have 0.41 states per eV and atom at the Fermi level.", "The resistivity times λ is 10.2 × 10⁻¹⁶ Ω m² in the ab plane and 8.68 along c, with a harmonic mean of 9.63.", "The remaining notes are on the crystal's structure and ground state.", "Another structure of this formula, one from Alexandria in space group Fm-3m, lies 33 meV per atom below the crystal."]}, "run_times": {"this_property": ["r²SCAN single point with band energies, 7 runs (4 atoms, 567 k-points): from 7 s (bands at 80 k-points) to 23 s (bands at 320 k-points) on 4 vCPUs (Intel Xeon), summing to 1.8 min.", "r²SCAN single point with band energies, 3 runs (4 atoms, 567 k-points): from 6 s (bands at 1,369 k-points) to 8 s (bands at 1,020 k-points) on 16 vCPUs (AMD EPYC), summing to 21 s.", "BoltzTraP2, band interpolation and Boltzmann transport, 5 runs (4 atoms, 5 bands): from 8 s (189 irreducible k-points) to 67 s (2,737 irreducible k-points) on 4 vCPUs (AMD EPYC), summing to 1.9 min.", "Together these used 20 vCPU-minutes."]}}